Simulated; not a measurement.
{"formula": "Rb2NaTmCl6", "space_group": "Fm-3m", "property": "electric field gradients and quadrupole couplings", "method": {"name": "r²SCAN+rVV10", "program": "our DFT code", "known_error": "In our tests on 74 crystals, 83 quadrupole couplings of various elements lay typically 10% from the measured ones, and within 25% four times in five, though small ones can be far off."}, "notes": ["The gradients are for atoms at rest. Vzz is the tensor's principal value of largest size. A coupling is the size of eQVzz/h, for the isotope's tabulated quadrupole moment Q (Stone, IAEA, INDC(NDS)-0833, 2021).", "Any hyperfine field from the 4f moments of Tm is left out.", "The remaining notes are on the crystal's structure and ground state.", "A real form can lie above another if it is made at high pressure or temperature. DFT can also misrank two forms, as r²SCAN puts rutile above anatase, and hcp Co above bcc.", "Tm is calculated as trivalent, with its 4f electrons held in the core, so their moment and levels are left out. Its PAW file is pslibrary's, regenerated with an added f projector that was set by agreement with VASP.", "Tm's empty 4f level may really lie below the conduction band, and narrow the gap.", "The gap in r²SCAN+rVV10 is usually too narrow, unless a real 4f level lies inside it."], "structure": {"cell": {"a": 10.459}, "sites": [["Rb", "8c", 0.25, 0.25, 0.25], ["Na", "4a", 0, 0, 0], ["Tm", "4b", 0.5, 0.5, 0.5], ["Cl", "24e", 0.2546, 0, 0]], "relaxed_in": "r²SCAN+rVV10", "starting_structure": "a measured one from the Crystallography Open Database"}, "values": {"sites": {"Rb": {"Vzz_1e21_V_per_m2": 0.0}, "Na": {"Vzz_1e21_V_per_m2": 0.0}, "Tm": {"Vzz_1e21_V_per_m2": 0.0}, "Cl": {"Vzz_1e21_V_per_m2": 2.9, "asymmetry": 0.0, "Vzz_axis": "along ⟨100⟩ (along its bonds to Na and Tm)", "isotope": "35Cl", "quadrupole_coupling_size_MHz": 5.74, "highest_NQR_line_MHz": 2.87}}}, "ground_state": {"method": "r²SCAN+rVV10", "program": "our DFT code", "energy_above_hull_meV_per_atom": 11, "magnetic_order_without_4f_moments": "none"}, "notes_on_the_results": {"notes": ["Among the atoms of Cl, Vzz lies along 3 different directions.", "By Löwdin's projections, Cl's p orbital along the axis of Vzz holds 1.82 electrons, and the two across it 1.90 each on average. These counts move charge from anions to cations, so they compare only between sites with like neighbours, and to about 0.03 electron. In our tests an imbalance of under 0.2 electron followed the gradient poorly.", "The remaining notes are on the crystal's structure and ground state.", "The crystal's relaxation began in space group I4/mmm with 10 atoms in the primitive cell, and ended within 0.03 Å of the higher symmetry of space group Fm-3m.", "The crystal lies 11 meV per atom above another structure of this formula, one from Alexandria in space group P2_1/c."]}, "run_times": {"this_property": ["Our DFT code, r²SCAN+rVV10 single point with electric field gradients (10 atoms, 5×5×5 k-mesh): 15 s on 4 vCPUs (AMD EPYC).", "Our DFT code, r²SCAN+rVV10 single point (10 atoms, 5×5×5 k-mesh): 9 s on 4 vCPUs (AMD EPYC).", "Together these used 96 vCPU-seconds."]}}